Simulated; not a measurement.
{"formula": "C32H22F10N2O6", "space_group": "P-1", "property": "point defect", "of": {"defect": "O vacancy", "site": ["O", "2i", 0.2301, 0.2968, 0.808]}, "method": {"name": "r²SCAN+rVV10 supercell at one k-point, searched from several starting structures in PBEsol, corrected for its size, and set against HSE06's band edges", "program": "VASP 6.6.1, with our DFT code for the band edges and the permittivity, and pydefect 0.10.1 for the correction", "known_error": "Seven anion vacancies' levels were 0.6 eV from measured ones on average; formation energies were 0.5 eV off for Schottky and Frenkel pairs, nearly all in halides, and a like calculation of neutral oxygen vacancies was 0.8 eV off."}, "notes": ["The remaining notes are on the crystal's structure and ground state.", "In a crystal of molecules, the gap in r²SCAN+rVV10 was typically 35 to 45% narrower than by G₀W₀ in our tests."], "caution": "Some of these results are doubtful; see the notes after them.", "values": {"host_band_gap_eV": 3.54, "stable_charges": [0], "transition_levels": [], "formation_energy_with_fermi_level_at_valence_band_top_eV": {"0": 0.86, "-1": 4.59}, "formation_energy_with_fermi_level_in_mid_gap_eV": 0.86, "growth_for_these_energies": {"chemical_potentials_from_elements_at_0_K_eV": {"O": -2.08}, "in_equilibrium_with": ["the phases into which the crystal would decompose, in its place", "elemental C", "solid CO₂ from the Materials Project", "solid NH₄(HF)₃F from the Materials Project", "solid NH₄HF₂ from the Materials Project", "solid (H₃O)F from the Materials Project"]}}, "structure": {"cell": {"a": 6.754, "b": 8.223, "c": 13.273, "alpha": 91.39, "beta": 106.18, "gamma": 90.93}, "sites": [["C", "2i", 0.0173, 0.0225, 0.058], ["C", "2i", 0.1556, 0.247, 0.1858], ["C", "2i", 0.1639, 0.1621, 0.2767], ["C", "2i", 0.2057, 0.4133, 0.1925], ["C", "2i", 0.2201, 0.2439, 0.374], ["C", "2i", 0.2364, 0.1508, 0.4716], ["C", "2i", 0.2378, 0.4296, 0.8673], ["C", "2i", 0.2594, 0.4963, 0.2893], ["C", "2i", 0.2653, 0.4104, 0.3795], ["C", "2i", 0.2574, 0.5908, 0.71], ["C", "2i", 0.2859, 0.5798, 0.8182], ["C", "2i", 0.3129, 0.6747, 0.296], ["C", "2i", 0.2942, 0.7344, 0.6652], ["C", "2i", 0.3547, 0.7216, 0.8796], ["C", "2i", 0.3646, 0.8714, 0.7282], ["C", "2i", 0.3961, 0.8647, 0.8357], ["H", "2i", 0.1226, 0.2407, 0.0254], ["H", "2i", 0.1276, 0.0334, 0.272], ["H", "2i", 0.1474, 0.0365, 0.4544], ["H", "2i", 0.184, 0.2215, 0.5295], ["H", "2i", 0.1988, 0.4778, 0.1215], ["H", "2i", 0.1786, 0.207, 0.8428], ["H", "2i", 0.2481, 0.7323, 0.2212], ["H", "2i", 0.2567, 0.7367, 0.356], ["H", "2i", 0.3041, 0.4747, 0.4552], ["H", "2i", 0.3969, 0.1208, 0.5085], ["H", "2i", 0.48, 0.6947, 0.317], ["O", "2i", 0.0287, 0.0744, 0.8822], ["O", "2i", 0.207, 0.4294, 0.9535], ["O", "2i", 0.2301, 0.2968, 0.808], ["N", "2i", 0.1005, 0.1719, 0.085], ["F", "2i", 0.1888, 0.4654, 0.6436], ["F", "2i", 0.2607, 0.7415, 0.5616], ["F", "2i", 0.3851, 0.7245, 0.9829], ["F", "2i", 0.4016, 0.0092, 0.6864], ["F", "2i", 0.4688, 0.9965, 0.8954]], "relaxed_in": "r²SCAN+rVV10", "starting_structure": "a measured one from the Crystallography Open Database"}, "ground_state": {"method": "r²SCAN+rVV10", "program": "our DFT code", "energy_above_hull_meV_per_atom": 299, "magnetic_order": "none"}, "notes_on_the_results": {"notes": ["Charges from +2 to −2 were calculated, in a supercell of 144 atoms whose images lie 10.6 Å apart. There, at one mean-value k-point, away from Γ, VASP relaxed nine defect structures with PBEsol, and then, with r²SCAN+rVV10, the best at each charge that the defect held. A relaxation stops, often at its first step in the second functional, once it is predicted to gain under 4 meV more in the first or 8 meV in the second, and that gain is counted. One that runs out of steps may have up to 50 meV left. The size correction (after Kumagai and Oba) uses a static permittivity of 2.4 to 3.6 by axis. Of two sites it is on the one that is lowest at a charge of 0, by 1.85 eV in PBEsol. Its other charges were started only there, and on another site its levels may differ.", "Aligned by the mean electrostatic potential, HSE06's valence-band top lies 0.36 eV below r²SCAN+rVV10's, and its conduction-band bottom 0.38 eV above r²SCAN+rVV10's, whose gap is 2.79 eV with the supercell's settings. Unless it is said below, a deep level stays put while those edges move, so its depth changes by that edge's shift.", "The defect is neutral at every Fermi level, with no level in the gap. No negative state was found to be stable in the gap (though the crossing (0/−1) lies only 0.20 eV inside the conduction band).", "At a charge of 0, one H atom nearby moves 1.0 Å, into the empty site, and then has 1 C at 1.10 Å.", "By these energies the crystal can't form from F₂, H₂, N₂ and O₂ at 1000 K and 1 bar (−1.09 eV for F, −0.71 eV for H, −1.03 eV for N and −1.10 eV for O), so, of the growths that its competing phases allow, the one that needs the least of those gases is taken, whether or not it is the best. These energies put the crystal 299 meV per atom above its competing phases of other formulas, so it is taken as level with them, which narrows the chemical potentials' range or fixes them.", "It didn't settle on every site, so a lower one may have been missed.", "No growth is in equilibrium with so unstable a crystal. Its own atoms' chemical potentials are on average 0.30 eV higher than those that are used, and one element's may be many times that, which would shift the formation energies, but not the levels.", "At a charge of −1, where it isn't stable, the last carriers may be the band's own, which only so small a cell holds near the defect. Only the nearest neighbours are listed, so longer bonds may be left out. HSE06 often makes so wide a gap too narrow, by a few tenths of an eV or, in the widest, by over 2 eV, so levels may lie further from one edge or both than is given, and one just inside the true gap may be missed. The edges' error also passes into the formation energies of charged states, and of those with a shallow or localised carrier.", "The remaining notes are on the crystal's structure and ground state.", "Its volume ends 6% smaller than in the measured structure from which it began. The calculation leaves out thermal and zero-point expansion."]}, "run_times": {"this_property": ["Our DFT code, r²SCAN single point, 2 runs (72 atoms): 9 s (18 k-points) and 39 s (72 k-points) on 16 vCPUs (Intel Xeon).", "Our DFT code, r²SCAN single point with band energies, 4 runs (72 atoms): from 25 s (18 k-points, bands at 45 k-points) to 77 s (18 k-points, bands at 95 k-points) on 16 vCPUs (Intel Xeon), summing to 3.1 min.", "Our DFT code, HSE06 single point with band energies (72 atoms, 12 k-points, bands at 2 k-points): 4.4 min on 32 vCPUs (Intel Xeon).", "Our DFT code, r²SCAN DFPT Γ-point phonons, permittivity and Born charges with their ground state (72 atoms, 24 k-points, further k-points of its own for the field's response): 5.8 min on 16 vCPUs (Intel Xeon).", "pydefect, finite-size charge corrections, 7 runs: 2 to 3 s each on 4 vCPUs (AMD EPYC), summing to 16 s.", "Its runs, timed or not, include those on the perfect crystal, and any on an element, but not those behind its hull of competing phases."]}}